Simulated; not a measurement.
{"formula": "Mg3Pt4B3", "space_group": "I-43d", "property": "optical response and colour of a metal", "method": {"name": "r²SCAN", "program": "dft", "known_error": "In our tests on 21 metals, its reflectance near 633 nm missed the measured one by 4 percentage points in the median, but by 19 to 28 in copper, TiN and AuAl₂, and in an earlier test by 38 in VN."}, "notes": ["The spectrum is that of independent particles, without local fields or spin–orbit coupling. The free electrons' damping isn't calculated, but taken as 0.1 eV. The transitions between bands are smeared by 0.1 eV, and their lifetimes, which would smooth peaks and dips, are left out.", "A reflectance is a flat surface's at normal incidence, and the colour is that of its mirror reflection in daylight. They and ε are means over polarisations. The film is free-standing and has that mean ε, and the sunlight is AM1.5G. The sphere is far smaller than the wavelength, and a value for a range is a mean over photon energy. The dip is the lowest clear local minimum from 390 to 750 nm, and its place is only rough.", "The lowest plasmon is taken as the first energy at which ε₁ rises through zero with an ε₂ under 2, or under 5 if that zero is sharp. The strongest peak of energy loss can lie far higher. Over 8 eV ε₁ often grazes zero, so the plasmon can be many eV wide, and another zero could have counted. Its energy hasn't been tested against measurement."], "values": {"unscreened_plasma_energy_of_free_electrons_eV": 3.34, "lowest_plasmon_eV": 21.15, "interband_onset_eV": null, "reflectance_percent": {"450 nm": 47, "550 nm": 56, "633 nm": 57, "650 nm": 57}, "permittivity_at_633_nm": {"ε1": 7.7, "ε2": 31}, "dip_in_reflectance": {"wavelength_nm": 390, "reflectance_percent": 44}, "interband_ε2": {"0.5 eV": 30, "0.75 eV": 26, "1 eV": 18, "1.25 eV": 13, "1.5 eV": 17, "2 eV": 30, "3 eV": 15, "5 eV": 9.0}, "colour_CIELAB": {"L*": 79, "a*": 0, "b*": 8, "C*": 8}, "sunlight_absorbed_by_an_opaque_piece_percent": 49, "daylight_through_a_10_nm_film_percent": 19, "absorption_of_a_small_sphere_in_water_um2_per_um3": {"400 to 700 nm": 13, "700 to 1350 nm": 4.4}, "mean_interband_ε2_from_800_to_2500_nm": 20}, "structure": {"cell": {"a": 8.017}, "sites": [["Mg", "12a", 0.375, 0, 0.25], ["Pt", "16c", 0.0779, 0.0779, 0.0779], ["B", "12b", 0.875, 0, 0.25]], "relaxed_in": "r²SCAN", "starting_structure": "a calculated one from the Open Quantum Materials Database"}, "ground_state": {"method": "r²SCAN", "program": "dft", "energy_above_hull_meV_per_atom": 48, "magnetic_order": "none"}, "notes_on_the_results": {"notes": ["The mean ε₁ first rises through zero at 0.73 eV, but with an ε₂ of 29 that is too damped to count as a plasmon. The lowest zero that is sharp, or has little loss, is the plasmon at 21.15 eV.", "Up to 8 eV, the mean ε₂ of the transitions between bands has a local peak of 31 at 1.9 eV. It is already over 1 at 0.3 eV, the lowest energy that is looked at, so no onset is given. A clear window, in which it stays under 1 just above the plasmon, is looked for only where the plasmon lies under 5 eV.", "The absorption of a small sphere of it in water has no strong, clear peak between 0.5 and 5 eV, but rises to 57 μm² per μm³ by 5 eV. The sphere's plasmon needs ε₁ near −3.5 and a small ε₂."]}, "run_times": {"this_property": ["r²SCAN single point with independent-particle optics (20 atoms, 7×7×7 k-mesh, 234 bands, k·p interpolation between the k-points): 3.7 min on 4 vCPUs (Intel Xeon)."]}}